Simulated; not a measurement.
{"formula": "FeTaO4", "space_group": "Cmmm", "property": "orbital make-up of the electronic states", "method": {"name": "r²SCAN+U (U = 2.5 eV on Fe), with Löwdin's projections of the states", "program": "our DFT code", "known_error": "In our tests on eleven compounds of Cr to Ni, VASP's U, which acts on other orbitals than our DFT code's, gave the d states 1 to 9 points more of the valence edge, in one made the lowest empty state another band's, and moved the d states' centre up by up to 0.4 eV and the anion's p down by up to 0.6 in the five where those were compared, while another choice of orbitals often changes a share by 10 to 60% of itself."}, "notes": ["Our DFT code projects the states on free atoms' orbitals, made orthogonal by Löwdin's method, and our own script averages over energy, so counts and shares are approximate.", "A shell's centre is the mean energy of the middle 80% of its filled states, over all its element's atoms, and its marks are the means around their 10% and 90% points. Its count includes its share of the bonds, so a formally empty shell has one too.", "What a shell has below the lowest energy that is counted, as in the 2s bands of N, O and F, is left out, so its count can be short.", "Energies are from the valence-band top, and states are counted down to −12 eV. A shell may have gaps between its marks, so its centre is a mean and needn't be a level. Weight in a distant band can pull a mark far out, and the centre too.", "The U lowers the filled states of the shell that it acts on and raises the empty ones, so these figures depend on its size.", "The shares of the highest filled and the lowest empty state are means over any states that are degenerate with them. Those within 0.3 eV can differ, since a flatter band nearby can outweigh that state.", "The rest of the states lies in shells that aren't named, such as most elements' outer s, or in no orbital, as between the atoms. Most metals' empty p shells aren't projected on, so their neighbours' counts and shares take in part of that weight.", "These states are calculated without spin–orbit coupling, which would split Ta 5d.", "The remaining notes are on the crystal's structure and ground state.", "In our tests on oxides, the gap in r²SCAN with a U missed measured ones by 0.5 eV on average, and was about as often too wide as too narrow.", "r²SCAN+U can choose the wrong magnetic order, or give one to a crystal that really has none."], "structure": {"cell": {"a": 6.538, "b": 6.711, "c": 3.057}, "sites": [["Fe", "2a", 0, 0, 0], ["Ta", "2c", 0.5, 0, 0.5], ["O", "4h", 0.1996, 0, 0.5], ["O", "4i", 0, 0.3081, 0]], "relaxed_in": "r²SCAN+U (U = 2.5 eV on Fe)", "starting_structure": "a calculated one from the Alexandria database"}, "values": {"filled_shells": {"Fe 3d": {"electrons_per_atom": 5.6, "centre_eV": -5.85, "lower_mark_eV": -7.1, "upper_mark_eV": -2.0}, "Ta 5d": {"electrons_per_atom": 2.3, "centre_eV": -4.23, "lower_mark_eV": -6.1, "upper_mark_eV": -2.0}, "O 2p": {"electrons_per_atom": 5.0, "centre_eV": -2.87, "lower_mark_eV": -5.6, "upper_mark_eV": -0.8}}, "shares_within_0.3_eV_of_the_valence_band_top_percent": {"O 2p": 80, "Fe 3d": 14, "Ta 5d": 4, "the rest": 2}, "shares_within_0.3_eV_of_the_conduction_band_bottom_percent": {"Fe 3d": 88, "Ta 5d": 7, "O 2p": 4, "the rest": 1}, "shares_of_the_highest_filled_state_percent": {"O 2p": 75, "Fe 3d": 17, "Ta 5d": 7, "the rest": 1}, "shares_of_the_lowest_empty_state_percent": {"Fe 3d": 77, "Ta 5d": 15, "O 2p": 5, "the rest": 3}}, "ground_state": {"method": "r²SCAN+U", "program": "our DFT code", "energy_above_hull_meV_per_atom": 33, "magnetic_order": "antiferromagnetic"}, "notes_on_the_results": {"notes": ["The remaining notes are on the crystal's structure and ground state.", "The crystal lies 33 meV per atom above another structure of this formula, one from the Materials Project in space group P2/c."]}, "run_times": {"this_property": ["Our DFT code, r²SCAN+U single point with density of states (12 atoms, 144 k-points, 1,296-point k-mesh for the density of states, spin-polarised): 18 s on 16 vCPUs (AMD EPYC)."]}}